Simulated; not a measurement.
{"title": "Diffusion of B through Ti₅Si₃, as an interstitial", "series": ["B in silicides, between the sites", "Light impurities in Ti₅Si₃, between the sites"], "method": "Plane-wave PAW DFT in VASP 6.6.1, in a neutral periodic cell of the ideal crystal, of fixed size, with no spin–orbit coupling. The supercells have no spin, though PBEsol tested the guest's main structures for a moment. The learned potentials PET-OMat-S 1.0 and PET-MAD-S 1.6 proposed structures and shaped the optimiser's steps, and give none of the values. r²SCAN relaxed them with quicker settings: a coarse 2×2×2 k-mesh, a smearing of 0.2 eV, a cutoff of 400 eV, and softer PAW datasets, some with fewer semicore shells. Those also gave the guest's force constants, by central differences with the host held still. Its final energies are single points at 500 eV, with the recommended or harder datasets, on a 5×5×4 mesh in the coarse mesh's density (Harris's energy), extrapolated from a smearing of 0.1 eV to none. For those each structure was given any symmetry that it had within 0.1 Å, and stretched to those datasets' lattice, which was relaxed at 800 eV. r²SCAN+rVV10, PBEsol and RPBE gave single points at those structures on the coarse mesh, stretched to each one's own lattice (for r²SCAN+rVV10 only to first order, by the pressure), and take r²SCAN's correction for the mesh and its force constants. Each relaxed its own gases and elements.", "search": "Between them the potentials found 14 forms and tried 38 paths. r²SCAN's runs on those that could matter numbered 11 for single points, 1 for relaxations and 3 for searches for saddles. Each new saddle that converged was followed down to its ends. Twenty random cases were searched again, harder and from another seed but with the same potentials. They gave no path that was over 0.02 eV (1%) lower. The guest may push out a host atom that stays near, but the crystal has no other defect. In a real film, grain boundaries are often much faster than the lattice.", "definitions": "A migration barrier is the highest saddle of the lowest path found on which the guest can travel without end in those directions, over its lowest form. Directions are on the conventional cell's three axes. The diffusivity is a lone interstitial's, from harmonic transition-state theory for each hop found, summed over the crystal's network of them. It counts only the guest's own vibrations, and leaves out the host's, tunnelling, recrossing, expansion, melting and changes of phase. The theory fails where a barrier is under a few kT, and an error of 0.1 eV is 0.75 decades at 400 °C. The activation energy and D₀ are those of the tangent to ln D against 1/kT. The permeability is the interstitials' steady flux times a film's thickness, with 1 bar of each named gas on one side and no guest on the other. It assumes a dilute solution, surfaces in equilibrium with the gases, and that no compound of the guest forms, so under a reactive gas it's only a coefficient, to be scaled down to the guest's real activity. A relaxation volume is the defect's swelling of the crystal at a fixed shape: the rise in the cell's pressure times its volume, over the bulk modulus for an even scaling of the perfect crystal. A free crystal's can differ much where the crystal is anisotropic or its atoms shift under pressure, and a small one even in sign. The strain energy is roughly what the even swelling would release, and hasn't been taken off.", "known_errors": "The main method was set against measurements of B, C, N or O in compounds: 1 of its activation energies was off by 8% (0.17 eV too high). That had too few cases for a verdict. Any other quantity here is unchecked. In tests, a still finer mesh moved barriers by up to 0.04 eV (3%) in eight cases, harder datasets at 600 eV by up to 0.01 eV (1%) in six, and a self-consistent density by as much in five. The fine mesh's own correction can be 0.2 eV (about 10%), so the path that the coarse one chose may not be quite the lowest. The cell's size wasn't tested. Relaxation volumes come from the coarse mesh, and were up to 12% off for five interstitials, and probably about 20% for copper's vacancy, though one doubtful test gave 50%. A hop that seemed to lie well under the highest had only one single point, which can miss its top.", "host": {"name": "Ti₅Si₃", "structure": "Mn₅Si₃ type", "space_group": "P6_3/mcm (193)", "r²SCAN lattice constants, Å": [7.452, 7.452, 5.116], "r²SCAN bulk modulus, under a uniform stretch with no relaxation, GPa": 154, "supercell": "144 sites, about 13 Å or more from their images", "formation energy, eV per atom": {"r²SCAN": -0.81, "r²SCAN+rVV10": -0.82, "PBEsol": -0.83, "RPBE": -0.75}, "r²SCAN mean Bader charges, e": {"Ti": 1.12, "Si": -1.87}}, "traps": "In r²SCAN, the Si vacancy binds this guest by 1.78 eV. Such traps lower the effective diffusivity, but not the steady permeation by interstitials.", "values": {"migration barrier along [0 0 1], eV": {"static": {"r²SCAN": 2.85, "r²SCAN+rVV10": 2.9, "PBEsol": 2.86, "RPBE": 2.73}, "with zero-point energies": {"r²SCAN": 2.83, "r²SCAN+rVV10": 2.87, "PBEsol": 2.83, "RPBE": 2.7}}, "migration barrier in all three dimensions, eV": {"static": {"r²SCAN": 3.3, "r²SCAN+rVV10": 3.35, "PBEsol": 3.3, "RPBE": 3.07}, "with zero-point energies": {"r²SCAN": 3.26, "r²SCAN+rVV10": 3.31, "PBEsol": 3.27, "RPBE": 3.04}}, "agreement": "r²SCAN, r²SCAN+rVV10, PBEsol and RPBE put the lowest static barrier from 2.73 to 2.90 eV, a spread of 6% of r²SCAN's value.", "diffusivity in the fastest direction": {"direction, in r²SCAN at 400 °C": "along [0 0 1]", "log₁₀ D, with D in m²/s": {"100 °C": {"r²SCAN": -44.0, "r²SCAN+rVV10": -44.7, "PBEsol": -44.1, "RPBE": -42.4}, "400 °C": {"r²SCAN": -26.9, "r²SCAN+rVV10": -27.2, "PBEsol": -26.9, "RPBE": -26.0}, "800 °C": {"r²SCAN": -18.9, "r²SCAN+rVV10": -19.1, "PBEsol": -18.9, "RPBE": -18.3}}, "activation energy at 400 °C, eV": {"r²SCAN": 2.85, "r²SCAN+rVV10": 2.9, "PBEsol": 2.86, "RPBE": 2.73}, "log₁₀ D₀ at 400 °C, with D₀ in m²/s": {"r²SCAN": -5.5, "r²SCAN+rVV10": -5.5, "PBEsol": -5.5, "RPBE": -5.5}}, "diffusivity in the slowest direction": {"direction, in r²SCAN at 400 °C": "within the (0 0 1) plane", "log₁₀ D, with D in m²/s": {"100 °C": {"r²SCAN": -49.2, "r²SCAN+rVV10": -49.9, "PBEsol": -49.3, "RPBE": -46.2}, "400 °C": {"r²SCAN": -29.4, "r²SCAN+rVV10": -29.8, "PBEsol": -29.4, "RPBE": -27.8}, "800 °C": {"r²SCAN": -20.3, "r²SCAN+rVV10": -20.5, "PBEsol": -20.3, "RPBE": -19.3}}, "activation energy at 400 °C, eV": {"r²SCAN": 3.28, "r²SCAN+rVV10": 3.34, "PBEsol": 3.29, "RPBE": 3.05}, "log₁₀ D₀ at 400 °C, with D₀ in m²/s": {"r²SCAN": -4.8, "r²SCAN+rVV10": -4.8, "PBEsol": -4.8, "RPBE": -5.0}}, "log₁₀ of the permeability in the fastest direction, in atoms m⁻¹ s⁻¹": {"under B₂H₆ and H₂": {"100 °C": {"r²SCAN": 4.6, "r²SCAN+rVV10": 5.7, "PBEsol": 6.0, "RPBE": 4.9}, "400 °C": {"r²SCAN": 14.8, "r²SCAN+rVV10": 15.5, "PBEsol": 15.6, "RPBE": 15.0}, "800 °C": {"r²SCAN": 19.7, "r²SCAN+rVV10": 20.1, "PBEsol": 20.2, "RPBE": 19.8}}}}, "the lowest form, in r²SCAN": {"form": "The guest lies 2.26 Å from the nearest site, which is one of Ti.", "guest's nearest atoms' distances, Å": {"Ti": [2.24, 2.24, 2.24, 2.24, 2.24, 2.24]}, "guest's Bader charge, e": -1.78, "guest's Bader volume, Å³": 14.5, "quanta of the guest's vibrations, meV": [66, 68, 68], "relaxation volume, Å³": 3.2, "strain energy of the fixed cell, eV": 0.0, "atoms around the guest (x y z from it, Å)": "Ti 0.92 1.59 -1.28; Ti -1.83 0.00 -1.28; Ti 0.92 -1.59 -1.28; Ti -0.92 1.59 1.28; Ti 1.83 0.00 1.28; Ti -0.92 -1.59 1.28; Si -1.48 2.56 -1.28; Si 2.95 0.00 -1.28; Si -1.48 -2.56 -1.28; Si 1.48 2.56 1.28; Si -2.95 0.00 1.28; Si 1.48 -2.56 1.28"}, "the highest saddle for travel along [0 0 1], in r²SCAN": {"on a hop in which": "the guest moves 2.56 Å", "form": "The guest lies 1.67 Å from the nearest site, which is one of Ti.", "guest's nearest atoms' distances, Å": {"Ti": [2.05, 2.05, 2.25], "Si": [2.21]}, "guest's Bader charge, e": -1.53, "guest's Bader volume, Å³": 16.1, "quanta of the guest's vibrations across the path, meV": [56, 93], "relaxation volume, Å³": 8.2, "strain energy of the fixed cell, eV": 0.01, "atoms around the guest (x y z from it, Å)": "Ti 1.48 1.42 0.00; Ti -1.97 -0.57 0.00; Si -1.10 1.91 0.00; Ti 1.12 -1.95 0.00; Ti -0.65 1.13 -2.51; Ti -0.65 1.13 2.51; Si 3.24 -0.41 0.00; Si -1.27 -3.01 0.00; Ti 2.16 -0.41 -2.56; Ti -0.72 -2.07 -2.56; Ti 2.16 -0.41 2.56; Ti -0.72 -2.07 2.56"}, "the highest saddle for travel in all three dimensions, in r²SCAN": {"on a hop in which": "the guest moves 2.29 Å", "form": "The guest lies 1.5 Å from the nearest site, which is one of Ti.", "guest's nearest atoms' distances, Å": {"Si": [1.99, 2.45], "Ti": [2.02, 2.09, 2.34, 2.46]}, "guest's Bader charge, e": -1.66, "guest's Bader volume, Å³": 14.4, "quanta of the guest's vibrations across the path, meV": [34, 96], "relaxation volume, Å³": 8.7, "strain energy of the fixed cell, eV": 0.02, "atoms around the guest (x y z from it, Å)": "Si -0.97 -0.87 -1.51; Ti -0.51 0.29 1.93; Ti 1.54 0.09 -1.41; Ti -1.26 1.68 -1.03; Si 1.88 -0.71 1.40; Ti 0.42 -2.42 0.12; Ti -3.09 -0.41 0.15; Si -1.78 -2.17 1.49; Ti 2.35 1.78 1.42; Si -2.47 1.79 1.50"}, "path": {"about": "These hops can be repeated without end, with any steps between forms that differ by under 0.35 Å, which are taken to have no barrier and aren't listed. Energies here are r²SCAN's with the quicker settings, which can be 0.1 eV or more off, over form A, which is the lowest. A form with no energy wasn't fully relaxed in DFT, and its shape may be a learned potential's.", "forms": {"A": {"energy, eV": 0.0, "form": "The guest lies 2.26 Å from the nearest site, which is one of Ti.", "guest's nearest atoms' distances, Å": {"Ti": [2.24, 2.24, 2.24, 2.24, 2.24, 2.24]}}}, "hops": [{"from": "A", "to": "A", "in which": "the guest moves 2.56 Å", "top, eV": 2.78}]}, "run_times": ["a perfect crystal, relaxed in r²SCAN in VASP, 5 runs (2 to 16 atoms): 74 to 978 s each on 32 vCPUs (AMD EPYC, Intel Xeon).", "a perfect crystal, relaxed in PBEsol in VASP, 4 runs (2 to 16 atoms): 35 to 605 s each on 32 vCPUs (AMD EPYC, Intel Xeon).", "a perfect crystal, relaxed in RPBE in VASP, 4 runs (2 to 16 atoms): 33 to 702 s each on 32 vCPUs (AMD EPYC, Intel Xeon).", "a perfect crystal, relaxed in r²SCAN+rVV10 in VASP, 4 runs (2 to 16 atoms): 77 to 1,237 s each on 32 vCPUs (AMD EPYC, Intel Xeon).", "a reference gas, relaxed in r²SCAN in VASP, with its vibrations, 2 runs (2 to 8 atoms): 197 to 926 s each on 16 vCPUs (AMD EPYC).", "a reference gas, relaxed in PBEsol in VASP, with its vibrations, 2 runs (2 to 8 atoms): 195 to 347 s each on 16 vCPUs (AMD EPYC).", "a reference gas, relaxed in RPBE in VASP, with its vibrations, 2 runs (2 to 8 atoms): 90 to 338 s each on 16 vCPUs (AMD EPYC).", "a reference gas, relaxed in r²SCAN+rVV10 in VASP, with its vibrations, 2 runs (2 to 8 atoms): 550 to 2,376 s each on 16 vCPUs (AMD EPYC).", "single points in r²SCAN and r²SCAN+rVV10 in VASP, with Bader charges by critic2, and r²SCAN's levels on the fine mesh, 5 runs (144 to 145 atoms): 5,521 to 13,893 s each on 32 vCPUs (AMD EPYC, Intel Xeon).", "a PBEsol single point in VASP, on the coarse mesh, 5 runs (144 to 145 atoms): 1,407 to 2,103 s each on 16 vCPUs (AMD EPYC).", "a RPBE single point in VASP, on the coarse mesh, 5 runs (144 to 145 atoms): 1,624 to 2,350 s each on 16 vCPUs (AMD EPYC, Intel Xeon).", "a search for forms and paths with the learned potential PET-OMat-S 1.0, which only proposes structures (145 atoms): 565 s on 8 vCPUs (AMD EPYC).", "a search for forms and paths with the learned potential PET-MAD-S 1.6, which only proposes structures (145 atoms): 461 s on 8 vCPUs (Intel Xeon).", "the choice of the next runs, with any further paths from the learned potential PET-OMat-S 1.0, 3 runs: 2 s each on 4 vCPUs (AMD EPYC, Intel Xeon).", "a r²SCAN single point in VASP, to screen a proposed structure, 11 runs (145 atoms): 1,183 to 2,232 s each on 16 vCPUs (AMD EPYC, Intel Xeon).", "a r²SCAN relaxation in VASP, with the guest's force constants (145 atoms): 2,553 s on 32 vCPUs (AMD EPYC).", "a r²SCAN search for a saddle in VASP, with the guest's force constants and a descent to its ends, 3 runs (145 atoms): 5,482 to 12,228 s each on 32 vCPUs (AMD EPYC, Intel Xeon).", "PBEsol single points in VASP, with and without spin, 2 runs (145 atoms): 2,947 to 4,322 s each on 16 vCPUs (AMD EPYC)."]}